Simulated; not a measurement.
{"title": "Zn(C₂H₅)₂(g) → ZnC₂H₅* + C₂H₅*, at two top atoms that face each other across a trough (bare Al and bare N) on AlN(10-10)", "sort": "dissociative adsorption", "process": "epitaxy on AlN from the vapour, or its doping, pretreatment or contamination", "equation": "Zn(C₂H₅)₂(g) → ZnC₂H₅* + C₂H₅*", "surface": "AlN(10-10): the unreconstructed m-plane. It is clean. The site is two top atoms that face each other across a trough (Al and N), which are bare. In the equation, * marks a group on the surface.", "molecules": ["diethylzinc"], "series": [{"series": "dissociative adsorption, as the reaction changes (crystal: AlN; face: (10-10); cover of the other sites: none; at two top atoms that face each other across a trough (bare Al and bare N))", "what_changes": "the reaction", "here": "Zn(C₂H₅)₂(g) → ZnC₂H₅* + C₂H₅*"}, {"series": "dissociative adsorption, as the crystal changes (reaction: Zn(C₂H₅)₂(g) → ZnC₂H₅* + C₂H₅*; face: (10-10); cover of the other sites: none; site: two top atoms that face each other across a trough)", "what_changes": "the crystal", "here": "AlN, at two top atoms that face each other across a trough (bare Al and bare N)"}, {"series": "dissociative adsorption, as the site changes (reaction: Zn(C₂H₅)₂(g) → ZnC₂H₅* + C₂H₅*; crystal: AlN; face: (10-10); cover of the other sites: none)", "what_changes": "the site", "here": "at two top atoms that face each other across a trough (bare Al and bare N)"}], "method": {"slab": "The slab has 6 atomic layers, and was built at the bulk's r²SCAN+rVV10 lattice constants. Its lowest two layers are held, as is the underside's ending of H. The top's reconstruction and cover were chosen, and weren't tested against others. For this record DFT relaxed all but the 48 held atoms of the slab's 112 (Al₄₈N₄₈H₁₆), in a periodic cell of 12.42 by 9.95 Å at 90° (1.23 nm²) that is 25 Å high. Any DFT that went into making the slab beforehand, as for its lattice constants, was done in our DFT code, another plane-wave PAW code.", "dft": "Plane-wave PAW DFT in VASP 6.6.1, with a cutoff of 500 eV, a 2×2 mesh of k-points shifted from Γ by 0.5 and 0.5 of a step, Gaussian smearing of 0.02 eV and a dipole correction. Each gas is one molecule in a box, at the same cutoff. The PAW datasets are VASP's Al, C_GW_new, H_GW, N_GW_new and Zn_GW, whose projectors are applied in real space on slabs. Structures were converged on r²SCAN+rVV10's own forces, to 0.03 eV/Å unless a doubt says otherwise, by our optimiser, in which a learned potential only chooses the next point. Each energy is then a single point from a fresh start, with its total moment held at a whole number. Where a closed shell on a slab had orbitals that polarise easily, or a narrow gap, a start with opposed moments was tried too, and a triplet if that won, if the gap was narrow or, in r²SCAN+rVV10, if one atom had filled and empty levels close together. A molecule with a small gap was tried at other total moments. Other methods began from r²SCAN+rVV10's moments, and on a slab kept an open shell's total. The lowest state is given, and that search can miss a lower one. The values in HSE06-D3(BJ), rev-vdW-DF2 and RPBE are such single points on r²SCAN+rVV10's structures, and not those methods' own minima or saddles. RPBE has no dispersion term, so can put a state that dispersion binds, as it does a large adsorbed molecule, far too high. Short launches in RPBE start each run, seed its spins, and print the charges of r²SCAN+rVV10's orbitals, which they then hold still. Their energies and forces, of which VASP can warn, aren't used.", "search": "Paths were searched with the potential PET-MAD (PET-MAD-S 1.6, learned from r²SCAN without spin), with D3(BJ) added. From 2 choices of reacting atoms it relaxed 105 poses with the bonds half made, tried to climb from 17 of them to saddles, and drove the bonds from 26 other starts, and found 1 path. The choices were of these sorts: ZnC₂H₅ goes to the Al atom and C₂H₅ to the N atom; ZnC₂H₅ goes to the N atom and C₂H₅ to the Al atom. One of the lowest paths was then tried in DFT. A path, or another reaction altogether, may exist."}, "known_errors": ["This sort of step missed our check against measurements. Against 3 measured activation energies of hydrides' and HCl's sticking on Si(001) and Ge(001), with zero-point terms added and the lowest of our mechanisms for each, r²SCAN+rVV10 was off by 0.33 eV on average (98% of their mean size), and too low in each. On the same structures the error was 0.26 eV (77%) in HSE06-D3(BJ), 0.21 eV (62%) in rev-vdW-DF2, 0.19 eV (57%) in RPBE. An apparent activation energy of sticking is only a rough measure of the saddle's energy from the gas. These checks, and any counts of repeated searches, are from calculations in our DFT code, another code. On our DFT code's structures for 81 cases, VASP's barriers and energies differed from that code's by a mean 0.016 eV in r²SCAN+rVV10 (1.4% of their mean size), by 0.009 eV or less in HSE06-D3(BJ) and RPBE (under 1%), and by 0.031 eV in rev-vdW-DF2 (3%). In the 38 quickest of 64 cases that were repeated whole, r²SCAN+rVV10's values differed by a median 0.013 eV (1%). But three of those searches ended with another path or site, and had values up to fourfold, or 1.5 eV, apart.", "In 94 random steps of this kind, a second search with two to four times the tries found a path more than 0.1 eV lower, or one with no barrier, in 6, where barriers averaged 1.0 eV. Six slower ones hadn't ended, and neither search can find a mechanism that wasn't among its routes.", "In our DFT code, a finer k-mesh moved barriers and reaction energies by under 0.01 eV on average (under 1%), and by 0.17 eV at most.", "Energies are electronic ones, extrapolated to no smearing, with no zero-point, thermal or entropy terms and no spin–orbit coupling. They hold for this slab and coverage, and the slab's size wasn't varied for this case."], "doubts": ["Some of these results are doubtful; see the notes after them."], "reacting_bonds": {"where_the_product's_search_began": "ZnC₂H₅ goes to the N atom and C₂H₅ to the Al atom", "bonds_to_form": ["Zn113–N14", "C114–Al2"], "bonds_to_break": ["Zn113–C114"]}, "outcome": "No path for this step was found, so the barrier is unknown. One search ended thus: “It reacted in another way first.” The product is the lowest that a separate search with the potential found, relaxed by DFT.", "values": [{"quantity": "barrier", "definition": "No path was found.", "eV": null}, {"quantity": "reaction energy", "definition": "The energy of the surface after the step less that of the reactants apart. It's negative where the step releases energy.", "eV": {"r²SCAN+rVV10": -2.49, "HSE06-D3(BJ)": -2.65, "rev-vdW-DF2": -2.12, "RPBE": -0.74}, "agreement": "The slab's 3 methods with dispersion agree on the sign, and span 0.53 eV, or 21% of r²SCAN+rVV10's value. RPBE, without dispersion, has the same sign as r²SCAN+rVV10."}], "notes": ["HSE06-D3(BJ)'s exact exchange is on VASP's coarser grid (PRECFOCK = Fast). "], "states": {"about": "All of these are r²SCAN+rVV10's, unless a key names another method. An atom's number is its place in the cell, and a bonded neighbour is any atom within about 1.3 times the sum of the covalent radii, which at a saddle can be a mere contact. Energies count from the surface before the step, with any arriving gas far away. A slab's gap and edges are those of the whole thin slab at its k-points, surface states and underside included, so they aren't the material's own. Those points omit Γ, so they can overstate even the slab's gap, and serve only to compare states. Where a molecule has no bound empty level, its LUMO is a state of its box. The dipole is the whole cell's, and is positive where its positive end is on top. Bader's charges are from VASP's smooth valence density, in basins that critic2 found, and in tests lay up to 0.23 e from those of our DFT code (about 6% of Si's, and 10% of H's). ", "in_order": [{"state": "the surface before the step", "is": "a minimum", "bonded_neighbours_Å": {"Al2": "N6 1.76, N23 1.84, N22 1.84", "N14": "Al10 1.76, Al18 1.83, Al19 1.83"}, "bader_charges_e": {"Al2": 2.33, "N14": -2.32}, "gap_eV": {"r²SCAN+rVV10": 3.42, "HSE06-D3(BJ)": 4.16}, "band_edges_from_the_vacuum_eV": {"r²SCAN+rVV10": {"highest_filled": -5.84, "lowest_empty": -2.41}, "HSE06-D3(BJ)": {"highest_filled": -6.32, "lowest_empty": -2.16}}, "dipole_e_Å": 0.96}, {"state": "the arriving gas", "is": "a molecule of ZnC₄H₁₀", "lengths_Å": {"Zn113–C114": 1.93}, "bonded_neighbours_Å": {"Zn113": "C114 1.93, C121 1.93", "C114": "H119 1.10, H120 1.10, C115 1.53, Zn113 1.93"}, "bader_charges_e": {"Zn113": 0.75, "C114": -0.28}, "homo_lumo_gap_eV": {"r²SCAN+rVV10": 5.1, "HSE06-D3(BJ)": 5.47}}, {"state": "the surface after the step", "is": "a minimum", "energy_eV": -2.49, "lengths_Å": {"Zn113–N14": 1.99, "C114–Al2": 2.01, "Zn113–C114": 2.96}, "bonded_neighbours_Å": {"Al2": "N6 1.83, N22 1.94, N23 1.95, C114 2.01", "N14": "Al10 1.82, Al19 1.90, Al18 1.90, Zn113 1.99", "Zn113": "C121 1.96, N14 1.99, N15 2.28", "C114": "H120 1.10, H119 1.11, C115 1.54, Al2 2.01"}, "bader_charges_e": {"Al2": 2.37, "N14": -2.2, "Zn113": 0.89, "C114": -0.55, "sum over the atoms from the gas": -0.3}, "gap_eV": {"r²SCAN+rVV10": 2.86, "HSE06-D3(BJ)": 3.61}, "band_edges_from_the_vacuum_eV": {"r²SCAN+rVV10": {"highest_filled": -4.9, "lowest_empty": -2.05}, "HSE06-D3(BJ)": {"highest_filled": -5.38, "lowest_empty": -1.77}}, "dipole_e_Å": 1.23, "other_bonds_since_the_reactants": "Al11–C122 and N15–Zn113 formed"}]}, "structures": {"about": "Positions in Å of the reacting groups and the atoms that hold them, with the vacuum along +z. The slab is periodic in its plane, so two bonded atoms may be printed a cell apart. The minima and saddles are r²SCAN+rVV10's.", "the surface before the step": "Al2 4.66 2.60 13.52; N6 4.66 4.35 13.72; Al10 4.66 -2.38 13.52; Al11 7.76 -2.38 13.52; N14 4.66 -0.63 13.72; N15 7.76 -0.63 13.72; Al18 3.10 -0.05 12.96; Al19 6.21 -0.05 12.95; N22 3.10 1.85 12.88; N23 6.21 1.85 12.87", "the surface after the step": "Al2 4.69 2.58 13.86; N6 4.67 4.41 13.70; Al10 4.66 -2.50 13.45; Al11 7.76 -2.44 13.59; N14 4.72 -0.71 13.74; N15 7.67 -0.64 13.76; Al18 3.11 -0.02 13.00; Al19 6.21 0.00 12.80; N22 3.15 1.86 12.93; N23 6.19 1.87 12.85; Zn113 5.97 -0.81 15.28; C114 5.06 1.96 15.74; C115 6.53 2.18 16.11; H116 6.82 3.23 15.99; H117 6.81 1.88 17.13; H118 7.22 1.56 15.48; H119 4.74 0.93 15.98; H120 4.46 2.57 16.44; C121 6.64 -2.03 16.67; C122 7.78 -2.87 16.09; H123 8.24 -3.56 16.81; H124 7.44 -3.59 15.31; H125 8.60 -2.23 15.73; H126 7.00 -1.46 17.52; H127 5.84 -2.68 17.03"}, "notes_on_the_results": {"doubts": ["Off the path, the search met a minimum at -2.32 eV in r²SCAN+rVV10, in which bonds have already changed (Al2–C121 formed, and Zn113–C121 parted). So there may be an easier way, and no value counts from it."]}, "run_times": ["relaxations with the learned potential PET-MAD and D3(BJ) (112 atoms): 27 s on 8 vCPUs (Intel Xeon).", "search for the step's paths with the learned potential PET-MAD and D3(BJ) (127 atoms): 5,276 s on 16 vCPUs (Intel Xeon).", "r²SCAN+rVV10 relaxation in VASP, with the learned potential PET-MAD choosing the steps, 3 runs (112 to 127 atoms): 840 to 1,092 s each on 32 vCPUs (AMD EPYC, Intel Xeon).", "r²SCAN+rVV10 single point in VASP, after a rough start in RPBE, 3 runs (112 to 127 atoms): 348 to 541 s each on 32 vCPUs (AMD EPYC).", "r²SCAN+rVV10 relaxation of a molecule in VASP, with the learned potential PET-MAD choosing the steps, 2 runs (15 atoms): 223 to 4,083 s each on 8 vCPUs (AMD EPYC).", "r²SCAN+rVV10 single point of a molecule in VASP, after a rough start in RPBE (15 atoms): 162 s on 8 vCPUs (AMD EPYC).", "r²SCAN+rVV10 search for saddles and their ends in VASP, with the learned potential PET-MAD choosing the steps (127 atoms): 46,801 s on 32 vCPUs (AMD EPYC).", "search for the lowest product with the learned potential PET-MAD and D3(BJ) (127 atoms): 539 s on 16 vCPUs (AMD EPYC).", "rev-vdW-DF2 single point of a molecule in VASP, after a rough start in RPBE (15 atoms): 94 s on 8 vCPUs (AMD EPYC).", "RPBE single point of a molecule in VASP, after a rough start in RPBE (15 atoms): 50 s on 8 vCPUs (Intel Xeon).", "HSE06-D3(BJ) single point of a molecule in VASP, after a rough start in RPBE (15 atoms): 84 s on 8 vCPUs (AMD EPYC).", "rev-vdW-DF2 single point in VASP, after a rough start in RPBE, 2 runs (112 to 127 atoms): 419 to 484 s each on 16 vCPUs (Intel Xeon).", "RPBE single point in VASP, after a rough start in RPBE, 2 runs (112 to 127 atoms): 189 to 461 s each on 16 vCPUs (AMD EPYC, Intel Xeon).", "HSE06-D3(BJ) single point in VASP, after a rough start in RPBE, 2 runs (112 to 127 atoms): 1,500 to 3,316 s each on 32 vCPUs (AMD EPYC).", "r²SCAN+rVV10 force constants by finite differences in VASP, 2 runs (112 to 127 atoms): 5,857 to 16,551 s each on 32 vCPUs (AMD EPYC, Intel Xeon).", "r²SCAN+rVV10 force constants by finite differences in VASP (15 atoms): 4,664 s on 8 vCPUs (AMD EPYC)."]}